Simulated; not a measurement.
{"formula": "Tl2NiPu3O12", "space_group": "C2/m", "property": "refractive index and optical absorption", "method": {"name": "r²SCAN by independent particles, moved to HSE06's gap, without excitons, local fields, phonons or spin–orbit coupling", "program": "dft", "known_error": "We have no test on magnets, and in our tests on 54 other crystals with direct gaps over 1.2 eV, it missed the refractive index measured below the gap by 3% on average."}, "notes": ["Spin–orbit coupling, which is left out, splits a partly filled f shell, and may change the gap and this spectrum markedly.", "The onsets share the error of HSE06's gap. We have no test on such magnets, and in our tests on four magnetic dioxides of actinides HSE06 missed the measured gap by 0.3 eV on average.", "Coordinates of k are in the reciprocal axes of the conventional cell.", "The remaining notes are on the crystal's structure and ground state.", "A partly filled 5f shell has several states in r²SCAN, and a calculation can end in one that is up to 0.1 eV per atom above the lowest, with another gap and another ranking of the magnetic orders. An order of the 5f electrons can distort a crystal far more here than it really does: in our tests it strained a cubic one by 3.5%.", "r²SCAN puts the filled 5f levels of plutonium too high and the empty ones too low, so the real gap may be much wider than r²SCAN's, as it was by 1.5 to 2 eV in our tests of three dioxides.", "With spin–orbit coupling a gap in r²SCAN is usually too narrow, so it needn't be nearer the real one than the gap without.", "r²SCAN can choose the wrong magnetic order, or give one to a crystal that really has none."], "caution": "Some of these results are doubtful; see the notes after them.", "values": {"refractive_index_at_long_wavelengths": 2.36, "electronic_permittivity": 5.59, "refractive_index_at_589_nm": 2.7, "refractive_index_at_589_nm_by_polarisation": {"at 14° from a": 2.51, "along b": 2.62, "at 44° from c": 2.94}, "birefringence_at_long_wavelengths": 0.056, "birefringence_at_589_nm": 0.432, "abbe_number": null, "onset_of_direct_absorption_at_1_per_μm_eV": 2.15, "onset_above_band_gap_eV": 0.01, "onset_of_direct_absorption_at_10_per_μm_eV": 2.55, "direct_absorption_at_589_nm_per_μm": 0, "efficiency_of_an_ideal_solar_cell_0.5_μm_thick_by_direct_absorption_percent": 18.9}, "structure": {"cell": {"a": 12.33, "b": 7.836, "c": 7.199, "beta": 120.19}, "sites": [["Tl", "4i", 0.3397, 0, 0.52], ["Ni", "2a", 0, 0, 0], ["Pu", "2c", 0, 0, 0.5], ["Pu", "4e", 0.25, 0.25, 0], ["O", "4i", 0.0631, 0, 0.315], ["O", "4i", 0.3198, 0, 0.0698], ["O", "8j", 0.1248, 0.1818, 0.0553], ["O", "8j", 0.1356, 0.2007, 0.6775]], "relaxed_in": "r²SCAN", "starting_structure": "a calculated one from the Alexandria database"}, "ground_state": {"method": "r²SCAN", "program": "dft", "energy_above_hull_meV_per_atom": 130, "magnetic_order": "ferromagnetic"}, "notes_on_the_results": {"notes": ["Every transition is moved up by 1.39 eV, which makes the least direct gap 2.13 eV, as in HSE06. That is also its band gap.", "The transition across r²SCAN's least direct gap, at the zone-boundary point k = (0, 0, 0.5), is weak: its Kane energy 2|p|²/m is 0.19 eV, as a mean over polarisations. No transition at that point up to 3.0 eV higher has a mean Kane energy of 1 eV.", "Some polarisation reaches 1 per μm at 2.13 eV, and at 2.79 eV all of them do, a spread of 0.66 eV. The first polarisation lies at 52° from c and the last at 16° from a, 52° apart.", "Up to 9 eV, the mean ε₂, smoothed by 0.1 eV, has peaks of 1.3 at 2.4 eV, 5.5 at 3.8 eV and 5.5 at 6.7 eV.", "The mean index rises by 0.1074 from 656 to 486 nm, for an Abbe number of 15.9, which doesn't count, since the crystal absorbs at or near those wavelengths.", "Sunlight (AM1.5G) offers 11.8 mA/cm² above the band gap of 2.13 eV, of which a film 500 nm thick on a mirror, with no reflection at its front, absorbs 11.2. With only the radiative loss of a perfect absorber with that gap, a film's efficiency would be 18.9%. That is as uncertain as the absorption near the edge.", "The shift exceeds the gap that it corrects, so the strength of the absorption near the edge is uncertain. Where that absorption is strong, the index is uncertain too, even at long wavelengths. In a magnet one shift for all transitions is crude, and those within an ion's own shell, which colour many such crystals, are missing. With Tl and Pu, spin–orbit coupling could lower the edge by anything from almost nothing to about 1.2 eV, and no value from this spectrum is corrected for that. If p, d or f levels of Tl and Pu form a band edge, spin–orbit coupling mixes them, which can brighten a weak or forbidden transition, though not one that parity forbids, and can shrink the spread between polarisations. r²SCAN misplaces the f levels of Pu, so the transitions from or to them are unreliable.", "The remaining notes are on the crystal's structure and ground state.", "The crystal's relaxation began in space group R-3m with 18 atoms in the primitive cell, and didn't keep that symmetry.", "The ground state's moments on plutonium are the spins alone, without the orbital moments that spin–orbit coupling brings. The real moments on plutonium, and their order, may be quite different, or they may vanish."]}, "run_times": {"this_property": ["HSE06 single point with band energies, 2 runs (18 atoms, 3×3×3 k-mesh, bands at 5 k-points, spin-polarised): 6.1 to 13 min each on 16 vCPUs.", "PBEsol+U single point, 2 runs (18 atoms, 2×2×2 k-mesh, spin-polarised): 21 to 29 s each on 4 vCPUs (Intel Xeon).", "PBEsol+U search for the lowest filling of the orbitals (18 atoms, 2×2×2 k-mesh, spin-polarised, light settings): 2.1 min on 4 vCPUs (Intel Xeon).", "r²SCAN single point with independent-particle optics, 2 runs (18 atoms, 140 k-points, spin-polarised): 2.2 min (1 k-point for the optics, 66 empty bands) and 9.0 min (102 empty bands, k·p interpolation between the k-points) on 16 vCPUs.", "Together these used 8.4 vCPU-hours."]}}